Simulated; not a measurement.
{"formula": "CaCO3", "space_group": "P-1", "property": "electronic permittivity and Born charges", "method": {"name": "HSE06 perturbation theory, with the ions held, on the structure from r²SCAN", "program": "dft", "known_error": "In our tests of HSE06 on 19 crystals without moments, the electronic permittivity was typically 2% from the measured one, and at worst 35% too low."}, "notes": ["The indices and the reflectance, at normal incidence, hold well below the gap and above the vibrations, and the polarisability is by Clausius and Mossotti's relation. A single permittivity is a mean over directions, and the single index and the reflectance follow from the mean electronic permittivity. The principal indices are listed lowest first, and the birefringence is their spread.", "Tensors have x along a and y in the plane of a and b, and a Born tensor is that of the atom at its site's listed position, with a row for each direction of the field. An element's sites are numbered in the structure's order.", "The structure's stability wasn't tested in HSE06.", "The remaining notes are on the crystal's structure and ground state.", "The gap in r²SCAN is typically 20 to 30% too narrow, by our tests."], "structure": {"cell": {"a": 3.838, "b": 5.016, "c": 6.528, "alpha": 95.61, "beta": 106.39, "gamma": 90.37}, "sites": [["Ca", "2i", 0.1021, 0.3148, 0.2566], ["C", "2i", 0.4937, 0.198, 0.7489], ["O", "2i", 0.2033, 0.7334, 0.1098], ["O", "2i", 0.3176, 0.3827, 0.6415], ["O", "2i", 0.3809, 0.9534, 0.7098]], "relaxed_in": "r²SCAN", "starting_structure": "a calculated one from the Materials Project"}, "values": {"electronic_permittivity": 2.59, "refractive_index": 1.61, "principal_refractive_indices": [1.49, 1.659, 1.673], "birefringence": 0.183, "reflectance_below_the_gap": 0.055, "electronic_polarisability_Å3_per_formula_unit": 4.96, "electronic_permittivity_tensor": [[2.49, 0.04, 0.26], [0.04, 2.79, -0.04], [0.26, -0.04, 2.49]], "born_charges_e": [{"site": "Ca", "mean": 2.48, "tensor": [[2.44, 0.05, 0.13], [0.03, 2.58, -0.06], [0.09, -0.01, 2.43]]}, {"site": "C", "mean": 2.27, "tensor": [[1.7, 0.16, 1.34], [0.21, 3.27, -0.13], [1.38, -0.21, 1.85]]}, {"site": "O1", "mean": -1.56, "tensor": [[-1.53, -0.27, -0.82], [-0.27, -1.32, -0.1], [-0.85, -0.13, -1.84]]}, {"site": "O2", "mean": -1.62, "tensor": [[-1.32, 0.44, -0.45], [0.41, -2.02, 0.49], [-0.42, 0.53, -1.53]]}, {"site": "O3", "mean": -1.57, "tensor": [[-1.29, -0.38, -0.2], [-0.38, -2.5, -0.2], [-0.2, -0.18, -0.91]]}]}, "measured": ["Measured on CaCO3 (calcite, R-3c): electronic permittivity 2.683 (in the basal plane, extrapolated from visible refractive index, refractive index dispersion).", "Measured on CaCO3 (R-3c): electronic permittivity 2.17 (along c, infrared reflectance).", "Measured on CaCO3 (calcite): refractive index 1.658 (at 589 nm, one index of a birefringent crystal).", "Measured on CaCO3 (calcite, R-3c): size of the birefringence 0.17 (single crystal, visible light).", "Measured on CaCO3 (calcite, R-3c): size of the birefringence 0.17 (at 589 nm).", "Measured on CaCO3 (calcite, R-3c): size of the birefringence 0.172 (at 589 nm)."], "ground_state": {"method": "r²SCAN", "program": "dft", "energy_above_hull_meV_per_atom": 7, "magnetic_order": "none"}, "notes_on_the_results": {"notes": ["The remaining notes are on the crystal's structure and ground state.", "The crystal lies 7 meV per atom above another structure of this formula, a measured one (COD 9000965) in space group R-3c."]}, "run_times": {"this_property": ["HSE06 single point (10 atoms, 24 k-points): 6 s on 16 vCPUs (AMD EPYC).", "HSE06 DFPT permittivity and Born charges with their ground state (10 atoms, 24 k-points, further k-points of its own for the field's response): 28 s on 16 vCPUs (AMD EPYC).", "Together these used 9.1 vCPU-minutes."]}}